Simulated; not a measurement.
{"step": "CHOH* → HCO* + H*", "face": "Rh(111)", "about": "Part of a network of reactions for the thermal atomic layer deposition of Rh on itself. The slab was cut from the crystal at rev-vdW-DF2's lattice (a = 3.811 Å), and is 6.6 Å thick, with its lowest 50% of atoms held. In rev-vdW-DF2's tests of this slab with Cl, CO and an adatom, a finer k-mesh than the energies' moved an energy of adsorption by up to 0.01 eV (0.6%), a wider cell (where the site was the same) by 0.04 eV (2.1%), and more held layers by 0.06 eV (3.0%), where the percentages are of those energies' mean size. The clean slab has no moment in rev-vdW-DF2, but r²SCAN+rVV10 has a magnetic state that is 3 meV an atom lower, which isn't used.", "method": "Plane-wave PAW DFT in our DFT code. rev-vdW-DF2 made the structures and vibrations, from starts that learned potentials proposed, and r²SCAN+rVV10, optB88-vdW and RPBE are single points on those structures. optB88-vdW is close kin to rev-vdW-DF2, so their agreement shows little, and RPBE has no dispersion, so it binds large fragments too weakly. A star marks what is adsorbed. Each fragment is alone in its cell on a clean face, where a film that grows is crowded and rough. Energies are electronic, with no zero-point energy unless they say so. The slab is Rh64, with its lowest 32 atoms held, in a cell of 1.01 nm² by 22.5 Å, with a dipole correction. Its k-mesh is 2×2 shifted for structures and 3×3 shifted for energies, which are extrapolated from a Gaussian smearing of 0.2 eV. Each energy had a search for lower electronic states. rev-vdW-DF2's also tested for a magnet, and the other methods have spin only where it found one. Wavenumbers are with the slab held still, so by the reduced mass the stretch of a bond to one of its atoms is too low, by up to about half where that atom is much the lighter. Reactants and products are each at their lowest found, and apart, from runs that aren't among those timed here. Atoms count as bonded within 1.22 times the sum of their covalent radii plus 0.1 Å, and hollows of different stacking aren't told apart.", "search": "The learned potential PET-MAD began 18 scans and 40 guesses with the bonds half made, and refined the lowest, which it also tried at 24 other places. Another learned potential climbed from 32 copies of the lowest tops. DFT tried 4 of the lowest paths, and a lower one may exist. Moves between sites and conformers are taken to be faster than the step. One calculator jumped between all these structures, which is the likely cause of any warning on its trajectory's energy.", "known_errors": ["Against 15 barriers of small molecules on Ru, Rh, Ir and NiAl, derived from measurements (three are those of functionals that match molecular beams, one of them RPBE), the mean absolute error was 0.41 eV (46% of the mean size) in rev-vdW-DF2, 0.50 (55%) in r²SCAN+rVV10, 0.35 (39%) in optB88-vdW and 0.16 (18%) in RPBE. On average rev-vdW-DF2 put the 7 from the gas 0.56 eV (77%) too low, the 5 splittings on the surface 0.29 eV (31%) too low and the 3 recombinations 0.28 eV (22%) too high. In rev-vdW-DF2, 29 differences between them of over 0.2 eV (0.87 on average) were 58% off, and 86% had the right sign. So rev-vdW-DF2 missed our pass mark (0.2 eV and 25%, with differences under 50% off and 85% right in sign). RPBE met it. Trends between faces are barely tested. No measured case had a halogen, a precursor or a large ligand, or was on Mo or a silicide.", "A random 162 steps were searched again on PET-MAD alone, about three times as hard and from another seed. In rev-vdW-DF2 its top was over 0.1 eV lower (about 14% of a typical barrier) in 24, and that much higher in 11. Only 10 of the lower ones were converged saddles that lead to the products, and those were at most 0.5 eV lower.", "As a test of the program alone, VASP made r²SCAN+rVV10 single points on the same structures for 1099 steps of smaller fragments without spin. Its barriers differed from our DFT code's by a mean 0.004 eV (0.6% of their mean size), and by at most 0.03."], "outcome": "The top is a saddle that was converged on DFT's forces, with a negative curvature along its mode. DFT relaxations from its two sides gave the structures before and after it. Those could stop at 0.05 eV/Å, so either may be a shelf and no true minimum.", "top_above_the_reactants_eV": {"rev-vdW-DF2": 0.54, "r²SCAN+rVV10": 0.6, "optB88-vdW": 0.51, "RPBE": 0.51, "range": "0.09 eV, 17% of their mean size (0.09 eV without RPBE)"}, "reaction_energy_eV": {"rev-vdW-DF2": -0.52, "r²SCAN+rVV10": -0.63, "optB88-vdW": -0.49, "RPBE": -0.38, "range": "0.25 eV, 50% of their mean size (0.14 eV without RPBE)", "signs": "agree"}, "rates": {"about": "By transition-state theory, at kT/h over the highest in free energy of the top and the two sides, with no tunnelling, diffusion or count of equivalent paths. Where two fragments meet, a constant is per site, and is to be multiplied by both coverages. The adsorbate's atoms vibrate harmonically on a rigid slab, with imaginary modes and those under 50 cm⁻¹ raised to that, which understates the entropy of what is loosely bound.", "°C": [200, 300, 400], "forward": {"rev-vdW-DF2_zero_point_change_to_the_top_eV": -0.18, "rev-vdW-DF2_prefactor_over_the_top_at_300_°C_per_s": "1.4e+13", "log10_rate_constant_per_s": {"rev-vdW-DF2": [9.3, 10.0, 10.5], "r²SCAN+rVV10": [8.6, 9.5, 10.1], "optB88-vdW": [9.6, 10.3, 10.7], "RPBE": [9.6, 10.3, 10.8], "range": [1.0, 0.8, 0.7], "range_without_RPBE": [1.0, 0.8, 0.6]}}, "backward": {"rev-vdW-DF2_zero_point_change_to_the_top_eV": -0.05, "rev-vdW-DF2_prefactor_over_the_top_at_300_°C_per_s": "5.3e+13", "log10_rate_constant_per_s": {"rev-vdW-DF2": [2.9, 4.8, 6.2], "r²SCAN+rVV10": [1.0, 3.3, 4.9], "optB88-vdW": [3.5, 5.4, 6.7], "RPBE": [4.7, 6.4, 7.5], "range": [3.7, 3.1, 2.6], "range_without_RPBE": [2.5, 2.1, 1.8]}}}, "in_rev-vdW-DF2": {"apart": {"CHOH*": "C to 2 Rh", "HCO*": "C to 2 Rh; O to 1 Rh", "H*": "H to 3 Rh"}, "along_the_path": {"before": {"eV_against_the_top_on_the_structures_mesh": -0.46, "parting_O3–H4_Å": 1.0, "bonded": "C to 1 Rh"}, "top": {"eV_against_the_top_on_the_structures_mesh": 0.0, "parting_O3–H4_Å": 1.45, "bonded": "C to 1 Rh; H to 1 Rh"}, "after": {"eV_against_the_top_on_the_structures_mesh": -0.87, "parting_O3–H4_Å": 2.49, "bonded": "C to 1 Rh; O to 1 Rh; H to 3 Rh"}}, "at_the_top": {"bonds_to_the_slab_Å": {"C1–Rh(s)": [1.94], "H4–Rh(s)": [1.69]}, "own_bonds_Å": {"C1–H2": 1.11, "C1–O3": 1.24}, "bader_charge_e": 0.01, "bader_charges_e": {"C1": 0.74, "H2": 0.08, "O3": -1.01, "H4": 0.2}, "work_function_eV": {"clean": 5.43, "with_it": 5.38}, "d_band_centre_of_the_bonded_atoms_when_clean_eV": -1.77, "largest_move_of_a_slab_atom_Å": 0.18, "wavenumbers_cm-1": "815i 53 144 156 428 510 576 789 1005 1213 1533 2848", "structure_Å": "C1 0.00 0.00 2.10; H2 0.54 -0.75 2.72; O3 -0.66 0.85 2.72; H4 -1.19 1.68 1.65; Rh(s) 0.18 -0.16 0.18; Rh(s) -1.18 2.19 0.04"}}, "run_times": ["a search for a fragment's poses with the learned potential PET-MAD (68 atoms): 130 s on 16 vCPUs (AMD EPYC).", "a search for a step's saddles with the learned potential PET-MAD (68 atoms): 777 s on 16 vCPUs (AMD EPYC).", "rev-vdW-DF2 search for a saddle and its ends in our DFT code, with the learned potential PET-MAD choosing the steps, 2 runs (68 atoms): 249 to 569 s each on 16 vCPUs (AMD EPYC).", "rev-vdW-DF2 relaxation of a slab in our DFT code (64 atoms): 27 s on 16 vCPUs (AMD EPYC).", "rev-vdW-DF2 single point on a slab in our DFT code, with a search for lower electronic states, 3 runs (64 to 68 atoms): 21 to 254 s each on 16 vCPUs (AMD EPYC).", "r²SCAN+rVV10 single point on a slab in our DFT code, with a search for lower electronic states, 2 runs (64 to 68 atoms): 103 to 173 s each on 16 vCPUs (AMD EPYC).", "optB88-vdW single point on a slab in our DFT code, with a search for lower electronic states, 2 runs (64 to 68 atoms): 43 to 63 s each on 16 vCPUs (AMD EPYC).", "RPBE single point on a slab in our DFT code, with a search for lower electronic states, 2 runs (64 to 68 atoms): 26 to 29 s each on 16 vCPUs (AMD EPYC).", "searches for saddles and their ends with a learned potential, and not DFT (68 atoms): 34 s on one shared H100.", "rev-vdW-DF2 force constants of an adsorbate by finite differences in our DFT code (68 atoms): 332 s on 16 vCPUs (AMD EPYC)."]}